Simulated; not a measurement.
{"material": "In₀.₀₆₂₅Al₀.₄₃₇₅Ga₀.₅N/GaN on GaN(0001)", "family": "junctions of wurtzite nitrides and oxides", "design": {"substrate": "GaN", "face": "0001", "first": "In0.0625Al0.4375Ga0.5N", "second": "GaN"}, "junction": "In₀.₀₆₂₅Al₀.₄₃₇₅Ga₀.₅N/GaN on GaN(0001)", "substrate": "GaN", "face": "0001", "method": "VASP. Each layer is strained to the substrate's lattice and relaxed in r²SCAN+rVV10. Its band edges are HSE06's, plus the shift that spin–orbit coupling gives the valence edge in r²SCAN. A superlattice of the two, relaxed in r²SCAN, lines them up. An alloy's conduction edge is the centre of its lowest unfolded valley.", "check_against_measurements": {"summary": "Against ten measured wurtzite junctions, all with GaN or ZnO as one side, changes in the barrier for holes were worse than predicting none. That comes from ScAlN on GaN, which missed a second-hand value (Jin et al., 2020, as quoted by Lonergan et al., 2026) by 0.79 eV. Our DFT code gives the same barrier within 0.01, and the cause is unchecked. Scandium was left out of these rules after that was seen. The other nine missed by 0.07 on average, where their measured barriers average only 0.11 and none is over 0.25, so they miss the bar too. Of four barriers for electrons, two came out at about half the measured value, and one at over twice it. Larger barriers are unchecked, and the gaps weren't scored.", "properties": {"barrier for electrons": {"bar": "missed, with only four measured junctions against the six needed, which were 0.18 eV off on barriers that average 0.33", "least_change_taken_as_resolved": "0.35 eV"}, "barrier for holes": {"bar": "missed, with an error in a change of 0.25 eV, or 0.09 without one junction with scandium, where predicting no change has 0.17 and the bar is half of that", "least_change_taken_as_resolved": "0.35 eV"}}, "failed": {"barrier for holes, counting one junction with scandium, which was then left out of the family": "an error in a change of 0.25 eV, against a bar of 0.09 and 0.17 for predicting no change"}}, "limits": "The atoms are at rest and the interfaces abrupt. Each layer is taken as coherent and uniform, whether or not it could be grown so. This method's gaps are mostly too small, by up to about 0.3 eV in cubic III–V compounds, 0.5 in cubic II–VI ones and 0.9 in ZnO, so it can close a narrow gap that is really open. On this polar face the layers' polarisation gives them fields. The barriers are the steps at the interfaces, without those. An alloy's small cell can split its top valence bands without any strain, which lifts its valence edge. The small cell also mixes the valleys, so the conduction edge can lie 0.3 eV above the cell's lowest level, and is then uncertain by about 0.1. The line-up is the mean over two cuts of the alloy's cell, of which the first is shown.", "definition": "A barrier is the step in energy that a carrier meets in passing from the first layer into the second, as the mean of the superlattice's two interfaces. For electrons it is the second layer's conduction edge less the first's, and for holes the first layer's valence edge less the second's.", "barriers_eV": {"HSE06": {"electrons": -0.318, "holes": -0.289}, "HSE06 with spin–orbit coupling": {"electrons": -0.318, "holes": -0.286}}, "alignment_as_calculated": "of type I, with both carriers in the second layer, though its smaller barrier is near enough to zero for the method's error to change the type", "fields_along_0001_in_the_superlattices_layers_MV_per_cm": [1.2, -1.5], "first_layer": {"material": "In0.0625Al0.4375Ga0.5N", "cell": "one special quasirandom structure of 32 atoms", "unstrained_a_by_Vegards_law_A": 3.169, "mean_strain_in_plane_percent": 0.41, "strain_along_growth_axis_percent": -0.07, "mean_tensile_stress_in_plane_GPa": 1.9, "mean_bond_lengths_A": {"Al–N": 1.903, "Ga–N": 1.953, "In–N": 2.096}, "band_gap_eV": {"HSE06": 3.832, "HSE06 with spin–orbit coupling": 3.827}, "HSE06_valleys_above_conduction_edge_eV": {"Γ": [0.0], "U": [1.79, 1.78, 1.78], "K": [2.38], "M": [2.59, 2.55, 2.55]}, "r2SCAN_splitting_of_top_two_valence_bands_by_strain_and_the_cells_low_symmetry_eV": 0.009, "structure_before_relaxing": {"cell_A": [[6.364, 0.0, 0.0], [-3.182, 5.511, 0.0], [0.0, 0.0, 10.219]], "symbols": ["In", "N", "Ga", "N", "Al", "N", "Ga", "N", "Al", "N", "Ga", "N", "Al", "N", "Ga", "N", "Al", "N", "Al", "N", "Ga", "N", "Ga", "N", "Al", "N", "Al", "N", "Ga", "N", "Ga", "N"], "positions_A": [[0.0, 1.837, 1.277], [0.0, 1.837, 3.193], [1.591, 0.919, 3.832], [1.591, 0.919, 0.639], [0.0, 1.837, 6.387], [0.0, 1.837, 8.303], [1.591, 0.919, 8.942], [1.591, 0.919, 5.748], [-1.591, 4.593, 1.277], [-1.591, 4.593, 3.193], [0.0, 3.674, 3.832], [0.0, 3.674, 0.639], [-1.591, 4.593, 6.387], [-1.591, 4.593, 8.303], [0.0, 3.674, 8.942], [0.0, 3.674, 5.748], [3.182, 1.837, 1.277], [3.182, 1.837, 3.193], [4.773, 0.919, 3.832], [4.773, 0.919, 0.639], [3.182, 1.837, 6.387], [3.182, 1.837, 8.303], [4.773, 0.919, 8.942], [4.773, 0.919, 5.748], [1.591, 4.593, 1.277], [1.591, 4.593, 3.193], [3.182, 3.674, 3.832], [3.182, 3.674, 0.639], [1.591, 4.593, 6.387], [1.591, 4.593, 8.303], [3.182, 3.674, 8.942], [3.182, 3.674, 5.748]]}, "structure_after_relaxing": {"cell_A": [[6.364, 0.0, 0.0], [-3.182, 5.511, 0.0], [0.0, 0.0, 10.237]], "symbols": ["In", "N", "Ga", "N", "Al", "N", "Ga", "N", "Al", "N", "Ga", "N", "Al", "N", "Ga", "N", "Al", "N", "Al", "N", "Ga", "N", "Ga", "N", "Al", "N", "Al", "N", "Ga", "N", "Ga", "N"], "positions_A": [[0.004, 1.84, 1.283], [-0.032, 1.819, 3.396], [1.609, 0.905, 3.87], [1.722, 0.845, 0.629], [-0.008, 1.832, 6.369], [-0.004, 1.835, 8.29], [1.603, 0.904, 8.915], [1.565, 0.892, 5.824], [-1.58, 4.599, 1.266], [-1.618, 4.577, 3.171], [-0.003, 3.697, 3.87], [0.002, 3.825, 0.629], [-1.603, 4.586, 6.375], [-1.609, 4.582, 8.264], [-0.006, 3.692, 8.915], [-0.036, 3.665, 5.824], [3.185, 1.824, 1.276], [3.216, 1.85, 3.199], [4.756, 0.909, 3.856], [4.647, 0.846, 0.636], [3.186, 1.852, 6.369], [3.183, 1.853, 8.312], [4.758, 0.91, 8.931], [4.793, 0.93, 5.748], [1.581, 4.602, 1.276], [1.619, 4.616, 3.199], [3.184, 3.676, 3.79], [3.182, 3.674, 0.72], [1.606, 4.589, 6.369], [1.605, 4.586, 8.312], [3.185, 3.676, 8.976], [3.219, 3.696, 5.694]]}}, "second_layer": {"material": "GaN", "cell": "four atoms", "unstrained_a_by_Vegards_law_A": 3.182, "mean_strain_in_plane_percent": 0.0, "strain_along_growth_axis_percent": -0.0, "mean_tensile_stress_in_plane_GPa": 0.0, "mean_bond_lengths_A": {"Ga–N": 1.947}, "band_gap_eV": {"HSE06": 3.224, "HSE06 with spin–orbit coupling": 3.223}, "HSE06_valleys_above_conduction_edge_eV": {"Γ": [-0.0], "U": [2.18, 2.18, 2.18], "K": [3.11], "M": [3.15, 3.15, 3.15]}, "r2SCAN_splitting_of_top_two_valence_bands_eV": 0.004, "structure_before_relaxing": {"cell_A": [[3.182, 0.0, 0.0], [-1.591, 2.756, 0.0], [0.0, 0.0, 5.181]], "symbols": ["Ga", "N", "Ga", "N"], "positions_A": [[0.0, 1.837, 1.295], [0.0, 1.837, 3.238], [1.591, 0.919, 3.886], [1.591, 0.919, 0.648]]}, "structure_after_relaxing": {"cell_A": [[3.182, 0.0, 0.0], [-1.591, 2.756, 0.0], [0.0, 0.0, 5.181]], "symbols": ["Ga", "N", "Ga", "N"], "positions_A": [[0.0, 1.837, 1.291], [0.0, 1.837, 3.243], [1.591, 0.919, 3.881], [1.591, 0.919, 0.652]]}}, "superlattice_before_relaxing": {"cell_A": [[6.364, 0.0, 0.0], [-3.182, 5.511, 0.0], [0.0, 0.0, 30.897]], "symbols": ["In", "N", "Ga", "N", "Al", "N", "Ga", "N", "Al", "N", "Ga", "N", "Al", "N", "Ga", "N", "Al", "N", "Al", "N", "Ga", "N", "Ga", "N", "Al", "N", "Al", "N", "Ga", "N", "Ga", "N", "In", "N", "Ga", "N", "Al", "N", "Ga", "N", "Al", "N", "Al", "N", "Al", "N", "Al", "N", "Ga", "N", "Ga", "N", "Ga", "N", "Ga", "N", "Ga", "N", "Ga", "N", "Ga", "N", "Ga", "N", "Ga", "N", "Ga", "N", "Ga", "N", "Ga", "N", "Ga", "N", "Ga", "N", "Ga", "N", "Ga", "N", "Ga", "N", "Ga", "N", "Ga", "N", "Ga", "N", "Ga", "N", "Ga", "N", "Ga", "N", "Ga", "N"], "positions_A": [[0.004, 1.84, 1.283], [-0.032, 1.819, 3.396], [1.609, 0.905, 3.87], [1.722, 0.845, 0.629], [-0.008, 1.832, 6.369], [-0.004, 1.835, 8.29], [1.603, 0.904, 8.915], [1.565, 0.892, 5.824], [-1.58, 4.599, 1.266], [-1.618, 4.577, 3.171], [-0.003, 3.697, 3.87], [0.002, 3.825, 0.629], [-1.603, 4.586, 6.375], [-1.609, 4.582, 8.264], [-0.006, 3.692, 8.915], [-0.036, 3.665, 5.824], [3.185, 1.824, 1.276], [3.216, 1.85, 3.199], [4.756, 0.909, 3.856], [4.647, 0.846, 0.636], [3.186, 1.852, 6.369], [3.183, 1.853, 8.312], [4.758, 0.91, 8.931], [4.793, 0.93, 5.748], [1.581, 4.602, 1.276], [1.619, 4.616, 3.199], [3.184, 3.676, 3.79], [3.182, 3.674, 0.72], [1.606, 4.589, 6.369], [1.605, 4.586, 8.312], [3.185, 3.676, 8.976], [3.219, 3.696, 5.694], [0.004, 1.84, 11.52], [-0.032, 1.819, 13.632], [1.609, 0.905, 14.106], [1.722, 0.845, 10.865], [-1.58, 4.599, 11.503], [-1.618, 4.577, 13.408], [-0.003, 3.697, 14.106], [0.002, 3.825, 10.865], [3.185, 1.824, 11.512], [3.216, 1.85, 13.435], [4.756, 0.909, 14.092], [4.647, 0.846, 10.873], [1.581, 4.602, 11.512], [1.619, 4.616, 13.435], [3.184, 3.676, 14.026], [3.182, 3.674, 10.957], [0.0, 1.837, 16.646], [-0.0, 1.837, 18.598], [1.591, 0.919, 19.236], [1.591, 0.919, 16.007], [0.0, 1.837, 21.826], [-0.0, 1.837, 23.778], [1.591, 0.919, 24.417], [1.591, 0.919, 21.188], [0.0, 1.837, 27.007], [-0.0, 1.837, 28.959], [1.591, 0.919, 29.598], [1.591, 0.919, 26.369], [-1.591, 4.593, 16.646], [-1.591, 4.593, 18.598], [-0.0, 3.674, 19.236], [0.0, 3.674, 16.007], [-1.591, 4.593, 21.826], [-1.591, 4.593, 23.778], [-0.0, 3.674, 24.417], [0.0, 3.674, 21.188], [-1.591, 4.593, 27.007], [-1.591, 4.593, 28.959], [-0.0, 3.674, 29.598], [0.0, 3.674, 26.369], [3.182, 1.837, 16.646], [3.182, 1.837, 18.598], [4.773, 0.919, 19.236], [4.773, 0.919, 16.007], [3.182, 1.837, 21.826], [3.182, 1.837, 23.778], [4.773, 0.919, 24.417], [4.773, 0.919, 21.188], [3.182, 1.837, 27.007], [3.182, 1.837, 28.959], [4.773, 0.919, 29.598], [4.773, 0.919, 26.369], [1.591, 4.593, 16.646], [1.591, 4.593, 18.598], [3.182, 3.674, 19.236], [3.182, 3.674, 16.007], [1.591, 4.593, 21.826], [1.591, 4.593, 23.778], [3.182, 3.674, 24.417], [3.182, 3.674, 21.188], [1.591, 4.593, 27.007], [1.591, 4.593, 28.959], [3.182, 3.674, 29.598], [3.182, 3.674, 26.369]]}, "superlattice_after_relaxing": {"cell_A": [[6.364, 0.0, 0.0], [-3.182, 5.511, 0.0], [0.0, 0.0, 30.897]], "symbols": ["In", "N", "Ga", "N", "Al", "N", "Ga", "N", "Al", "N", "Ga", "N", "Al", "N", "Ga", "N", "Al", "N", "Al", "N", "Ga", "N", "Ga", "N", "Al", "N", "Al", "N", "Ga", "N", "Ga", "N", "In", "N", "Ga", "N", "Al", "N", "Ga", "N", "Al", "N", "Al", "N", "Al", "N", "Al", "N", "Ga", "N", "Ga", "N", "Ga", "N", "Ga", "N", "Ga", "N", "Ga", "N", "Ga", "N", "Ga", "N", "Ga", "N", "Ga", "N", "Ga", "N", "Ga", "N", "Ga", "N", "Ga", "N", "Ga", "N", "Ga", "N", "Ga", "N", "Ga", "N", "Ga", "N", "Ga", "N", "Ga", "N", "Ga", "N", "Ga", "N", "Ga", "N"], "positions_A": [[0.006, 1.841, 1.281], [-0.029, 1.82, 3.391], [1.612, 0.906, 3.867], [1.73, 0.849, 0.636], [-0.006, 1.833, 6.373], [-0.004, 1.835, 8.291], [1.601, 0.903, 8.923], [1.565, 0.893, 5.821], [-1.577, 4.601, 1.266], [-1.617, 4.578, 3.169], [0.0, 3.699, 3.867], [0.009, 3.829, 0.636], [-1.601, 4.587, 6.379], [-1.609, 4.582, 8.266], [-0.008, 3.691, 8.923], [-0.035, 3.665, 5.821], [3.191, 1.829, 1.281], [3.222, 1.854, 3.2], [4.761, 0.912, 3.86], [4.648, 0.846, 0.632], [3.186, 1.851, 6.372], [3.181, 1.852, 8.313], [4.757, 0.91, 8.934], [4.796, 0.932, 5.749], [1.589, 4.605, 1.281], [1.626, 4.619, 3.2], [3.188, 3.678, 3.797], [3.186, 3.676, 0.707], [1.606, 4.589, 6.372], [1.603, 4.585, 8.313], [3.184, 3.676, 8.978], [3.221, 3.697, 5.697], [-0.001, 1.837, 11.529], [-0.038, 1.815, 13.639], [1.61, 0.904, 14.101], [1.719, 0.843, 10.871], [-1.585, 4.597, 11.509], [-1.626, 4.572, 13.414], [-0.004, 3.698, 14.101], [-0.002, 3.822, 10.871], [3.183, 1.824, 11.515], [3.216, 1.852, 13.433], [4.748, 0.904, 14.097], [4.644, 0.844, 10.873], [1.581, 4.601, 11.515], [1.62, 4.615, 13.433], [3.177, 3.672, 14.039], [3.18, 3.673, 10.955], [-0.016, 1.828, 16.627], [-0.008, 1.833, 18.589], [1.585, 0.918, 19.227], [1.596, 0.908, 16.044], [-0.001, 1.837, 21.821], [0.001, 1.838, 23.776], [1.591, 0.92, 24.414], [1.589, 0.918, 21.184], [0.004, 1.839, 27.023], [0.006, 1.84, 28.996], [1.619, 0.911, 29.59], [1.591, 0.922, 26.371], [-1.609, 4.583, 16.658], [-1.601, 4.587, 18.607], [-0.003, 3.669, 19.227], [-0.007, 3.684, 16.044], [-1.59, 4.593, 21.821], [-1.587, 4.595, 23.776], [0.001, 3.673, 24.414], [-0.001, 3.673, 21.184], [-1.592, 4.592, 26.997], [-1.594, 4.591, 28.949], [0.008, 3.702, 29.59], [0.003, 3.673, 26.371], [3.181, 1.843, 16.647], [3.18, 1.84, 18.601], [4.77, 0.917, 19.234], [4.75, 0.905, 15.986], [3.18, 1.834, 21.823], [3.183, 1.835, 23.778], [4.776, 0.92, 24.413], [4.771, 0.918, 21.188], [3.186, 1.845, 26.993], [3.188, 1.851, 28.944], [4.757, 0.909, 29.588], [4.78, 0.923, 26.37], [1.596, 4.589, 16.647], [1.593, 4.59, 18.601], [3.177, 3.671, 19.246], [3.176, 3.671, 15.949], [1.587, 4.593, 21.823], [1.59, 4.594, 23.778], [3.184, 3.675, 24.403], [3.18, 3.673, 21.197], [1.6, 4.592, 26.993], [1.606, 4.591, 28.944], [3.186, 3.677, 29.616], [3.186, 3.677, 26.353]]}, "run_times": ["r²SCAN+rVV10 relaxation of a strained layer in VASP, 2 runs (4 to 32 atoms): 84 to 1,709 s each on 16 vCPUs (AMD EPYC, Intel Xeon).", "r²SCAN and HSE06 levels of a strained layer in VASP, 2 runs (4 to 32 atoms): 319 to 1,719 s each on 16 vCPUs (AMD EPYC).", "r²SCAN levels of a strained layer, without and with spin–orbit coupling, in VASP, 2 runs (4 to 32 atoms): 88 to 787 s each on 16 vCPUs (AMD EPYC).", "r²SCAN relaxation of the superlattice in VASP, 2 runs (96 atoms): 1,397 to 1,791 s each on 60 vCPUs (AMD EPYC)."]}